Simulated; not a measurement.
{"formula": "Ba2MgB6O12", "space_group": "R-3", "property": "point defect", "of": {"defect": "Li on Mg's site"}, "method": {"name": "HSE06 supercell at one k-point, with the atoms held where r²SCAN left them after a search in PBEsol, and corrected for its size", "program": "VASP 6.6.1, with our DFT code for the band gap and the permittivities, and pydefect 0.10.1 for the correction", "known_error": "Only two deep acceptors' levels were checked, which were 0.06 and 0.13 eV deeper than measured; it binds localised holes less deeply than our study in r²SCAN, by up to 2 eV in the widest gaps."}, "notes": ["Charges from +1 to −1 were calculated, in a supercell of 84 atoms whose images lie 9.9 Å apart. There, at one mean-value k-point, away from Γ, VASP relaxed eight defect structures with PBEsol, and then, with r²SCAN, the best at each charge that the defect held. A relaxation stops, often at its first step in the second functional, once it is predicted to gain under 4 meV more in the first or 8 meV in the second, and that gain is counted. One that runs out of steps may have up to 50 meV left. The size correction (after Kumagai and Oba) uses a static permittivity of 6.5 to 7.8 by axis.", "Only the nearest neighbours are listed, so longer bonds may be left out.", "The remaining notes are on the crystal's structure and ground state.", "The gap in r²SCAN is typically 20 to 30% too narrow, by our tests."], "caution": "Some of these results are doubtful; see the notes after them.", "values": {"host_band_gap_eV": 7.19, "stable_charges": [0, -1], "further_charges_may_be_stable": true, "transition_levels": [{"charges": "0/-1", "above_valence_band_eV": 0.77, "below_conduction_band_eV": 6.42}]}, "structure": {"cell": {"a": 7.079, "c": 16.611}, "sites": [["Ba", "6c", 0, 0, 0.2114], ["Mg", "3a", 0, 0, 0], ["B", "18f", 0.0563, 0.2245, 0.5885], ["O", "18f", 0.005, 0.7674, 0.0794], ["O", "18f", 0.0534, 0.2153, 0.4113]], "relaxed_in": "r²SCAN", "starting_structure": "a measured one from the Crystallography Open Database"}, "ground_state": {"method": "r²SCAN", "program": "our DFT code", "energy_above_hull_meV_per_atom": 0, "magnetic_order": "none"}, "notes_on_the_results": {"notes": ["VASP then ran HSE06 on two of the defect's structures and on the perfect cell, with the atoms held. Those are the states that were stable in r²SCAN or might become so, and the hybrid hasn't tested any other charge. The valence-band top is the perfect cell's highest level, moved by r²SCAN's step from its k-point to the true top, and the gap of 7.2 eV is HSE06's by our DFT code.", "As the Fermi level rises through the gap, the defect's charge goes from 0 to −1. (0/−1) lies 0.77 eV above the valence-band top and 6.42 eV below the conduction-band bottom. No positive state was found to be stable in the gap (but no starting structure put a second hole into the first one's distortion).", "Counting from the valence-band top, the study from r²SCAN's energies, in the same gap, has (0/−1) at 1.71 eV. That study's energy at a charge of 0 isn't plain r²SCAN's, whose self-interaction tends to spread a carrier. The trapped hole's energy is taken from its orbital, as calculated in the same structure without that carrier.", "At a charge of −1, it has 6 O at 2.22 to 2.25 Å, where Mg had 6 O at 2.12 Å. At a charge of 0, with one unpaired electron and 79% of the atoms' spin on one O, it has 6 O at 2.02 to 2.38 Å, where Mg had 6 O at 2.12 Å, and lies 0.3 Å off the site.", "With self-interaction taken out, the study in r²SCAN traps a hole 1.71 eV from the valence-band top, at a charge of 0. Methods can differ by half an eV or more on such a carrier, even on one structure.", "HSE06 often makes so wide a gap too narrow, by a few tenths of an eV or, in the widest, by over 2 eV, so levels may lie further from one edge or both than is given, and one just inside the true gap may be missed."]}, "run_times": {"this_property": ["Our DFT code, r²SCAN single point (21 atoms, 50 k-points): 8 s on 4 vCPUs (AMD EPYC).", "Our DFT code, HSE06 single point with band energies (21 atoms, 3×3×3 k-mesh, bands at 2 k-points): 46 s on 16 vCPUs (AMD EPYC).", "Our DFT code, r²SCAN single point with band energies (21 atoms, 80 k-points, bands at 4 k-points): 15 s on 4 vCPUs (AMD EPYC).", "Our DFT code, r²SCAN DFPT Γ-point phonons, permittivity and Born charges with their ground state (21 atoms, 50 k-points, further k-points of its own for the field's response): 28 s on 16 vCPUs (AMD EPYC).", "pydefect, finite-size charge corrections, 12 runs: 2 to 4 s each on 4 vCPUs, summing to 33 s.", "Its runs, timed or not, include those on the perfect crystal, and the semilocal search for the defect's structures."]}}